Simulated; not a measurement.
{"formula": "Sc3SnC", "space_group": "Pm-3m", "property": "electric field gradients and quadrupole couplings", "method": {"name": "r²SCAN", "program": "dft", "known_error": "In our tests on 74 crystals, 83 quadrupole couplings of various elements lay typically 10% from the measured ones, and within 25% four times in five, though small ones can be far off."}, "notes": ["The gradients are for atoms at rest. Vzz is the tensor's principal value of largest size. A coupling is the size of eQVzz/h, for the isotope's tabulated quadrupole moment Q (Stone, IAEA, INDC(NDS)-0833, 2021).", "Spin–orbit coupling is left out, which can move the gradients at and beside Sn. In our tests it moved some heavy elements' by next to nothing, and Bi's in Bi₂Se₃ by over half."], "structure": {"cell": {"a": 4.523}, "sites": [["Sc", "3c", 0, 0.5, 0.5], ["Sn", "1a", 0, 0, 0], ["C", "1b", 0.5, 0.5, 0.5]], "relaxed_in": "r²SCAN", "starting_structure": "a calculated one from the Materials Project"}, "values": {"sites": {"Sc": {"Vzz_1e21_V_per_m2": -11.1, "asymmetry": 0.0, "Vzz_axis": "along ⟨100⟩ (towards a neighbouring C)", "isotope": "45Sc", "quadrupole_coupling_size_MHz": 59.0, "highest_NQR_line_MHz": 12.6}, "Sn": {"Vzz_1e21_V_per_m2": 0.0}, "C": {"Vzz_1e21_V_per_m2": 0.0}}}, "ground_state": {"method": "r²SCAN", "program": "dft", "energy_above_hull_meV_per_atom": 0, "magnetic_order": "none"}, "run_times": {"this_property": ["r²SCAN single point with electric field gradients, 2 runs (5 atoms): 8 s (2,048 k-points) and 13 s (4,394 k-points) on 4 vCPUs (Intel Xeon)."]}}